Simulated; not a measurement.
{"conductor": "TaN (WC type)", "boundary": "(41-51) twin boundary", "disorientation_deg": 31, "series": ["The resistance of grain boundaries in TaN (WC type): twins by 180° about the boundary's normal", "The resistance of the (41-51) twin boundary in WC type conductors"], "method": "Landauer transmission at zero bias between two semi-infinite perfect crystals, from plane-wave PAW DFT in our DFT code, in r²SCAN, PBEsol and LAK (the meta-GGA of Lebeda, Aschebrock and Kümmel), all on one structure. The junction's potential comes from a slab of 255 atoms, with about 25 Å or more of each crystal, k-points that span 57 Å or more, Fermi–Dirac occupations at 300 K and no search for lower electronic states. Each crystal's potential comes from a bulk run of its own. The plane waves fade out smoothly around 510 eV in r²SCAN, 480 eV in PBEsol and 570 eV in LAK. The conductance per area, G, is averaged over the electrons' energies at 300 K, with the atoms at rest, and is summed over 1,024 inequivalent k-points in r²SCAN, which the program refined. With G₁ and G₂ the perfect crystals' ballistic conductances, the specific resistance is 1/G − (1/G₁ + 1/G₂)/2, a formula that takes the arriving electrons' directions to be randomised. 1 fΩ m² is 10⁻¹⁵ Ω m². In r²SCAN, PBEsol and LAK we left out the program's second self-consistent run, at 300 K and on refined k-points.", "structure_found_by": "The clean boundary is flat, ordered and at 0 K. 2,911 trials on interatomic potentials, ranked by the learned potential PET-MAD, proposed its forms, at the crystal's own composition. r²SCAN relaxed the best in a periodic bicrystal, whose boundaries are about 14 Å apart, and this is the lowest that ended soundly, or the simplest that ties with it. It was then set between two perfect crystals at r²SCAN's lattice, which were held at the offset of that bicrystal's grains, and r²SCAN relaxed the 20 Å between them again, in a slab with about 7 Å or more of each.", "tests": "On 15 ordered grain boundaries in 11 conductors, 25 Å of each crystal in the slab changed the resistance by at most 0.5%. Relaxing a region about 10 Å thicker around each of those boundaries changed its resistance by at most 2%. As a second code, SIESTA with TBtrans repeated 200 of our smaller ordered boundaries in PBEsol, on the same structures and by the same formula. Of those, 95 had a guest, and 183 were drawn at random. It gave no result on 2 more. Our DFT code's whole resistance differed from SIESTA's by a median 1.3%, and by at most 20%.", "lab_check": "We found no usable measurement of the resistance of a boundary or fault in such a compound. On elemental metals' clean boundaries this method missed its lab check, as in earlier studies, since real polycrystals resisted up to several times as much.", "doubts": ["Some of these results are doubtful; see the notes after them."], "results": {"r²SCAN": {"specific_resistance_fOhm_m2": 136, "conductance_per_fOhm_m2": 0.006042, "perfect_crystal's_ballistic_conductance_per_fOhm_m2": 0.0344, "percent_of_channels_reflected": 82.5, "program's_estimate_of_the_k_sum's_error_in_the_conductance_percent": 1.0}, "PBEsol": {"specific_resistance_fOhm_m2": 79.5, "conductance_per_fOhm_m2": 0.009829, "perfect_crystal's_ballistic_conductance_per_fOhm_m2": 0.045, "percent_of_channels_reflected": 78.1, "program's_estimate_of_the_k_sum's_error_in_the_conductance_percent": 1.0}, "LAK": {"specific_resistance_fOhm_m2": 175, "conductance_per_fOhm_m2": 0.004764, "perfect_crystal's_ballistic_conductance_per_fOhm_m2": 0.0285, "percent_of_channels_reflected": 83.3, "program's_estimate_of_the_k_sum's_error_in_the_conductance_percent": 1.0}, "PBEsol+SOC": {"no_result": "It ran out of memory."}}, "range_across_methods_as_percent_of_their_mean": 73.2, "resistivity_that_one_such_boundary_across_a_line_every_10_nm_would_add_uOhm_cm": {"r²SCAN": 1360, "PBEsol": 795, "LAK": 1750}, "copper_calculated_likewise": {"boundary": "Σ5 (210)[001] symmetric tilt boundary", "specific_resistance_fOhm_m2": {"r²SCAN": 0.142, "PBEsol": 0.14, "LAK": 0.146}, "this_boundary's_over_that": {"r²SCAN": 960, "PBEsol": 570, "LAK": 1200}}, "the_boundary": {"about": "In r²SCAN, for the clean boundary in the periodic bicrystal. A bond joins unlike atoms within 2.78 Å. An atom is disturbed if its neighbours lie, as a root mean square, over a tenth of the shortest bond from their places in either grain.", "lattice_constants_A": [2.937, 2.937, 2.885], "energy_J_m2": 3.112, "excess_volume_A3_per_A2": 0.51, "repeat's_area_A2": 39.5, "the_boundary's_plane_is": "no mirror or glide plane", "disturbed_atoms_per_nm2": 50.6, "net_bonds_missing_per_nm2": 15.2, "shortest_distances_A": {"bicrystal": {"N–N": 2.7, "N–Ta": 1.98, "Ta–Ta": 2.7}, "bulk": {"N–N": 2.88, "N–Ta": 2.23, "Ta–Ta": 2.88}}}, "its_electrons": {"method": "r²SCAN", "percent_reflected_at_0.15_eV_below_the_Fermi_level_at_it_and_0.15_eV_above": [75, 84, 86], "least_and_most_Bader_charge_e": {"between_the_crystals": {"Ta": [1.44, 1.98], "N": [-1.73, -1.61]}, "in_the_lower_crystal": {"Ta": 1.66, "N": -1.66}}}, "structure": {"repeat_in_the_plane_A": [[4.1164, 0.0, 0.0], [1.1938, 9.6033, 0.0]], "lower_crystal": {"fills_the_heights_below_A": 3.677, "vectors_A": [[4.1164, 0.0, 0.0], [1.1938, 9.6033, 0.0], [2.0948, 1.9844, 0.545]], "atoms_A": [["Ta", 3.501, 2.997, 4.903], ["N", 2.49, 3.54, 6.81]]}, "atoms_between_A": [["Ta", 4.622, 8.632, 3.814], ["N", 1.442, 3.219, 4.086], ["Ta", 1.406, 1.01, 4.359], ["N", 3.537, 5.205, 4.629], ["Ta", 3.499, 2.994, 4.9], ["N", 1.516, 7.192, 5.178], ["Ta", 1.477, 4.981, 5.442], ["N", 3.612, 9.174, 5.729], ["Ta", 3.575, 6.969, 5.992], ["N", 0.395, 1.549, 6.271], ["Ta", 1.554, 8.948, 6.548], ["N", 2.488, 3.534, 6.804], ["Ta", 2.453, 1.323, 7.093], ["N", 4.582, 5.526, 7.345], ["Ta", 0.43, 3.31, 7.615], ["N", 2.569, 7.519, 7.909], ["Ta", 2.522, 5.301, 8.153], ["N", 4.666, 9.493, 8.475], ["Ta", 4.622, 7.293, 8.721], ["N", 1.441, 1.86, 8.995], ["Ta", 2.615, 9.258, 9.319], ["N", 3.535, 3.844, 9.508], ["Ta", 3.497, 1.645, 9.808], ["N", 1.504, 5.848, 10.045], ["Ta", 1.478, 3.636, 10.32], ["N", 3.644, 7.824, 10.663], ["Ta", 3.552, 5.598, 10.845], ["N", 0.429, 0.166, 11.28], ["Ta", 1.573, 7.581, 11.45], ["N", 2.449, 2.222, 11.701], ["Ta", 3.695, 9.588, 12.213], ["N", 4.568, 4.167, 12.247], ["Ta", 0.446, 2.024, 12.419], ["N", 2.56, 6.089, 12.71], ["Ta", 2.426, 3.964, 13.248], ["Ta", 4.587, 5.992, 13.384], ["N", 3.598, 0.92, 13.895], ["N", 2.839, 8.755, 14.461], ["Ta", 1.566, 1.277, 14.755], ["Ta", 4.879, 8.902, 15.166], ["N", 4.871, 6.777, 15.18], ["N", 2.859, 4.746, 15.479], ["Ta", 2.813, 6.941, 15.792], ["N", 0.785, 2.698, 16.153], ["Ta", 0.777, 4.892, 16.241], ["N", 2.746, 0.749, 16.61], ["Ta", 2.82, 2.97, 16.81], ["N", 1.837, 8.364, 17.142], ["Ta", 0.687, 0.971, 17.432], ["N", 3.852, 6.369, 17.662], ["Ta", 3.897, 8.587, 17.951], ["N", 1.783, 4.387, 18.199], ["Ta", 1.8, 6.595, 18.482], ["N", 3.795, 2.415, 18.77], ["Ta", 3.833, 4.616, 19.017], ["N", 1.702, 0.426, 19.324], ["Ta", 1.743, 2.642, 19.58], ["N", 4.912, 8.041, 19.858], ["Ta", 3.758, 0.653, 20.134], ["N", 2.819, 6.058, 20.396], ["Ta", 2.854, 8.267, 20.674], ["N", 0.727, 4.079, 20.942], ["Ta", 4.877, 6.283, 21.214], ["N", 2.748, 2.096, 21.494], ["Ta", 2.785, 4.303, 21.76], ["N", 0.652, 0.109, 22.039], ["Ta", 0.69, 2.32, 22.309], ["N", 3.868, 7.727, 22.583], ["Ta", 2.711, 0.334, 22.856], ["N", 1.773, 5.744, 23.128], ["Ta", 1.81, 7.953, 23.399]], "upper_crystal": {"fills_the_heights_above_A": 23.537, "vectors_A": [[-4.1164, 0.0, 0.0], [-1.1938, -9.6033, 0.0], [-2.0948, -1.9844, 0.545]], "atoms_A": [["Ta", 1.81, 6.606, 18.496], ["N", 2.82, 6.063, 20.404]]}}, "notes_on_the_results": {"doubts": ["Few or none of the search's random starts led straight to this form, so a lower one may well exist.", "In r²SCAN, PBEsol and LAK: a crystal has few channels. "]}, "run_times": ["r²SCAN relaxation between two leads, in our DFT code (123 atoms): 34 s on one H100.", "r²SCAN transmission in our DFT code (255 atoms): 649 s on one H100.", "PBEsol transmission in our DFT code (255 atoms): 519 s on one H100.", "LAK transmission in our DFT code (255 atoms): 820 s on one H100.", "transmission in our DFT code, with no result as it ran out of memory, 3 runs: 6 to 7 s each on one H100.", "PBEsol+SOC transmission in our DFT code, in which at least one calculation stopped for want of memory, 3 runs: 3 to 15 s each on 32 vCPUs (AMD EPYC, Intel Xeon)."]}